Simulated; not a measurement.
{"formula": "ZrGe2O6", "space_group": "C2/c", "property": "dielectric response", "method": {"name": "r²SCAN perturbation theory, at 0 K", "program": "dft", "known_error": "In our tests against measurements, in r²SCAN, electronic permittivities under 5, in transition metals' compounds, were typically 10% off (4 crystals), and static ones under 20 were 4% off (85, mostly measured at room temperature)."}, "notes": ["The indices and the reflectance, at normal incidence, hold well below the gap and above the vibrations, and the polarisability is by Clausius and Mossotti's relation. A single permittivity is a mean over directions, and the single index and the reflectance follow from the mean electronic permittivity. The principal indices are listed lowest first, and the birefringence is their spread.", "Tensors have x along a and y in the plane of a and b, and a Born tensor is that of the atom at its site's listed position, with a row for each direction of the field. An element's sites are numbered in the structure's order.", "The listed frequencies are harmonic, at Γ and transverse, with each degenerate set given once. Stability away from Γ wasn't calculated.", "The remaining notes are on the crystal's structure and ground state.", "The gap in r²SCAN is typically 20 to 30% too narrow, by our tests."], "values": {"static_permittivity": 8.52, "electronic_permittivity": 3.25, "ionic_permittivity": 5.27, "refractive_index": 1.8, "principal_refractive_indices": [1.769, 1.81, 1.831], "birefringence": 0.063, "reflectance_below_the_gap": 0.082, "electronic_polarisability_Å3_per_formula_unit": 13.1, "static_permittivity_tensor": [[9.37, 0, 0.55], [0, 8.36, 0], [0.55, 0, 7.83]], "electronic_permittivity_tensor": [[3.32, 0, 0.08], [0, 3.28, 0], [0.08, 0, 3.16]], "born_charges_e": [{"site": "Zr", "mean": 4.97, "tensor": [[5.42, 0, 0.27], [0, 5.07, 0], [0.05, 0, 4.42]]}, {"site": "Ge", "mean": 3.67, "tensor": [[3.56, 0.92, -0.01], [0.3, 3.66, -0.06], [0.08, 0.19, 3.78]]}, {"site": "O1", "mean": -2.23, "tensor": [[-2.51, -0.66, -0.51], [-0.57, -1.73, 0.64], [-0.33, 0.48, -2.45]]}, {"site": "O2", "mean": -1.78, "tensor": [[-1.43, -0.27, 0.4], [-0.26, -1.51, 0.79], [0.31, 0.78, -2.41]]}, {"site": "O3", "mean": -2.14, "tensor": [[-2.33, -1.4, -0.03], [-1.41, -2.96, 0.01], [-0.08, -0.17, -1.12]]}], "infrared_active_frequencies_cm-1": [57, 139, 155, 181, 195, 204, 228, 260, 261, 310, 322, 360, 388, 394, 466, 491, 521, 528, 674, 681, 854, 863, 875, 972], "permittivity_that_each_adds": [0.09, 0.27, 0.21, 0.17, 0.04, 0.73, 0.07, 0.03, 0.27, 0.39, 0.34, 0.3, 0.0, 0.72, 0.26, 0.13, 0.32, 0.03, 0.43, 0.0, 0.07, 0.24, 0.16, 0.0], "other_optical_frequencies_cm-1": [58, 81, 102, 131, 138, 164, 183, 209, 234, 251, 285, 294, 296, 311, 359, 400, 431, 470, 488, 531, 531, 722, 749, 801, 880, 912, 975], "highest_polar_longitudinal_frequency_cm-1": 990}, "structure": {"cell": {"a": 10.239, "b": 9.358, "c": 5.659, "beta": 109.38}, "sites": [["Zr", "4e", 0, 0.1094, 0.25], ["Ge", "8f", 0.2014, 0.4182, 0.2507], ["O", "8f", 0.1159, 0.0618, 0.6303], ["O", "8f", 0.1339, 0.492, 0.9538], ["O", "8f", 0.1455, 0.2426, 0.23]], "relaxed_in": "r²SCAN", "starting_structure": "a calculated one from the Alexandria database"}, "ground_state": {"method": "r²SCAN", "program": "dft", "energy_above_hull_meV_per_atom": 69, "magnetic_order": "none"}, "notes_on_the_results": {"notes": ["Of the 5.27 that the ions add to the mean permittivity, 0.73 comes from the vibration at 204 cm⁻¹ (kinetic energy 73% O and 25% Ge), 0.72 from that at 394 cm⁻¹ (64% O, 23% Zr and 13% Ge) and 0.43 from that at 674 cm⁻¹ (88% O and 12% Ge). The lowest vibration that adds 0.1 or more is at 139 cm⁻¹ (36% Ge, 35% O and 29% Zr), and adds 0.27. The polar vibrations' mean frequency, weighted by what each adds and taken over inverse squares, is 270 cm⁻¹. That leaves out those under 139 cm⁻¹, which together add only 0.09.", "The lowest optical vibration's kinetic energy is 85% O, and the highest one's 96% O.", "The structure's symmetry forbids piezoelectricity."]}, "run_times": {"this_property": ["r²SCAN DFPT Γ-point phonons, permittivity and Born charges with their ground state (18 atoms, 36 k-points, 36-point k-mesh for the density and further k-points of its own for the field's response): 51 s on 16 vCPUs (AMD EPYC)."]}}